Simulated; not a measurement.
{"formula": "AlW3O8", "space_group": "P-1", "property": "orbital make-up of the electronic states", "method": {"name": "r²SCAN+U (U = 3 eV on W), with Löwdin's projections of the states", "program": "our DFT code", "known_error": "In our tests on eleven compounds of Cr to Ni, VASP's U, which acts on other orbitals than our DFT code's, gave the d states 1 to 9 points more of the valence edge, in one made the lowest empty state another band's, and moved the d states' centre up by up to 0.4 eV and the anion's p down by up to 0.6 in the five where those were compared, while another choice of orbitals often changes a share by 10 to 60% of itself."}, "notes": ["Our DFT code projects the states on free atoms' orbitals, made orthogonal by Löwdin's method, and our own script averages over energy, so counts and shares are approximate.", "A shell's centre is the mean energy of the middle 80% of its filled states, over all its element's atoms, and its marks are the means around their 10% and 90% points. Its count includes its share of the bonds, so a formally empty shell has one too.", "What a shell has below the lowest energy that is counted, as in the 2s bands of N, O and F, is left out, so its count can be short.", "Energies are from the valence-band top, and states are counted down to −12 eV. A shell may have gaps between its marks, so its centre is a mean and needn't be a level. Weight in a distant band can pull a mark far out, and the centre too.", "The U lowers the filled states of the shell that it acts on and raises the empty ones, so these figures depend on its size.", "The shares of the highest filled and the lowest empty state are means over any states that are degenerate with them. Those within 0.3 eV can differ, since a flatter band nearby can outweigh that state.", "The rest of the states lies in shells that aren't named, such as most elements' outer s, or in no orbital, as between the atoms. Most metals' empty p shells aren't projected on, so their neighbours' counts and shares take in part of that weight.", "These states are calculated without spin–orbit coupling, which would split W 5d.", "The remaining notes are on the crystal's structure and ground state.", "The gap in r²SCAN+U may be too narrow, but a U on Mo or W can also open a gap in a crystal that is really a metal.", "The magnetic orders were compared without spin–orbit coupling, which is strong on W, and can change which is lowest.", "r²SCAN+U can choose the wrong magnetic order, or give one to a crystal that really has none."], "caution": "The crystal's structure or ground state is in some doubt; see the notes after the results.", "structure": {"cell": {"a": 5.045, "b": 5.528, "c": 9.22, "alpha": 91.32, "beta": 88.79, "gamma": 94.09}, "sites": [["Al", "2i", 0.2584, 0.1575, 0.2521], ["W", "2i", 0.2199, 0.6427, 0.0018], ["W", "2i", 0.2342, 0.6356, 0.4982], ["W", "2i", 0.2681, 0.1343, 0.7516], ["O", "2i", 0.0703, 0.8752, 0.6392], ["O", "2i", 0.0863, 0.8877, 0.135], ["O", "2i", 0.0987, 0.3632, 0.6293], ["O", "2i", 0.1072, 0.3688, 0.1297], ["O", "2i", 0.4091, 0.3628, 0.8894], ["O", "2i", 0.4122, 0.3816, 0.3859], ["O", "2i", 0.4022, 0.8929, 0.3612], ["O", "2i", 0.42, 0.8616, 0.8545]], "relaxed_in": "r²SCAN+U (U = 3 eV on W)", "starting_structure": "a calculated one from the Alexandria database"}, "values": {"filled_shells": {"Al 3p": {"electrons_per_atom": 0.6, "centre_eV": -5.96, "lower_mark_eV": -7.6, "upper_mark_eV": -3.0}, "W 5d": {"electrons_per_atom": 3.5, "centre_eV": -4.25, "lower_mark_eV": -7.6, "upper_mark_eV": -0.4}, "O 2p": {"electrons_per_atom": 5.0, "centre_eV": -4.69, "lower_mark_eV": -7.4, "upper_mark_eV": -2.4}}, "shares_within_0.3_eV_of_the_valence_band_top_percent": {"W 5d": 60, "O 2p": 37, "Al 3p": 1, "the rest": 3}, "shares_within_0.3_eV_of_the_conduction_band_bottom_percent": {"W 5d": 83, "O 2p": 14, "the rest": 3}, "shares_of_the_highest_filled_state_percent": {"W 5d": 59, "O 2p": 38, "the rest": 3}, "shares_of_the_lowest_empty_state_percent": {"W 5d": 86, "O 2p": 11, "the rest": 3}}, "ground_state": {"method": "r²SCAN+U", "program": "our DFT code", "energy_above_hull_meV_per_atom": 55, "magnetic_order": "antiferromagnetic"}, "notes_on_the_results": {"notes": ["The remaining notes are on the crystal's structure and ground state.", "One compound that might be among its lowest competing phases, W₈O₂₁ (from the Materials Project, space group Pbam, with 116 atoms in its primitive cell), went uncalculated, so the energy above the hull may be too low.", "The electrons with a U may settle in several states, and this is the lowest that a search found in this cell.", "A U works against bonds between atoms of Mo or W, and favours moments in their place: in our tests with r²SCAN, it removed the pairs of MoO₂'s measured structure, and took the real La₂Mo₂O₇ from 9 to 67 meV per atom above the hull. This crystal has such bonds, so its energy above the hull is probably too high. Here such atoms have moments and lie near enough to bond, so those moments, the structure and any gap may be false."]}, "run_times": {"this_property": ["Our DFT code, r²SCAN+U single point with density of states (48 atoms, 45 k-points, 360-point k-mesh for the density of states, spin-polarised): 7.2 min on 16 vCPUs (AMD EPYC)."]}}